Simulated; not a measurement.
{"formula": "VO", "space_group": "Pmmn", "property": "relaxed structure and ground state", "method": {"name": "LAK", "program": "VASP 6.6.1", "in_general": "The crystal is relaxed with density functional theory in VASP, a plane-wave PAW code, using LAK, a meta-GGA functional, with spin. DFT starts from a learned potential's guess (PET-MAD or PET-OMat) where that lies near the starting structure, and from the starting structure too where the guess goes far. A few collinear magnetic orders are tried wherever a moment survives, and the relaxation keeps the starting symmetry unless such an order lowers it. All this is at 0 K, for perfectly ordered crystals, without zero-point energy, spin–orbit coupling, a Hubbard U or long-range dispersion forces. VASP gives the energies, forces and stresses, and our own optimiser moves the atoms and the cell, with the stress corrected for the finite cutoff.", "caveats": ["Real VO has many of both its V and its O sites empty. This is the ideal structure, with none empty."]}, "values": {"volume_Å3_per_atom": 10.2, "density_g_per_cm3": 5.45, "formation_energy_eV_per_atom": -2.301, "band_gap_eV": 2.02, "least_direct_gap_eV": 2.31, "magnetic_order": "antiferromagnetic", "net_spin_moment_μB_per_formula_unit": 0.0, "largest_atomic_spin_moment_μB": 2.15}, "structure": {"origin_choice": 2, "cell": {"a": 3.171, "b": 4.319, "c": 2.979}, "sites": [["V", "2a", 0.25, 0.25, 0.2129], ["O", "2b", 0.25, 0.75, 0.2829]], "relaxed_in": "LAK", "starting_structure": "a calculated one from the Materials Project", "before_relaxation": {"space_group": "Fm-3m", "cell": {"a": 4.419}, "sites": [["V", "4a", 0, 0, 0], ["O", "4b", 0.5, 0.5, 0.5]]}}, "notes_on_the_results": {"notes": ["Relaxed VO: space group Pmmn, 4 atoms in the primitive cell, 10.20 Å³ per atom, 5.45 g/cm³", "The crystal began in space group Fm-3m with 2 atoms in the primitive cell, and lost some of that symmetry.", "Neighbours: V has 6 O (4 at 2.17 and 2 at 2.18 Å) [VO₆ octahedron, angles 86 to 94°]. O has 6 V (4 at 2.17 and 2 at 2.18 Å). The shortest V–V distance is 2.96 Å.", "Formation energy: −2.301 eV per atom, from bcc V (space group Im-3m, antiferromagnetic in LAK, unlike the real metal) and O₂ molecules.", "Magnetism: antiferromagnetic, with no net moment. Spins are opposed in all of the V–V pairs at 2.97 Å and in none at 3.18 Å. The spins form (001) layers 1.3 to 1.7 Å apart, two up and two down. In the usual cubic axes of the undistorted crystal, they are (110) layers. The pairs that O bridges at over 140° are V–O–V at 4.32 Å (169°), all parallel; and V–O–V at 4.35 Å (180°), all opposed. The moments within atomic spheres, whose radii are about 0.4 of each atom's shortest bond and so grow with it, are V ±2.15 μB.", "This is the lowest state found from nine collinear starts. On the structure relaxed from parallel spins, rougher runs with fewer k-points give the states these energies in meV per V, by the share of V–V pairs that are opposed: 2/3 at 3.13 Å and 1/3 at 4.42 Å, −247; 2/3 at 3.13 Å and none at 4.42 Å, −232; 7/12 at 3.13 Å and half at 4.42 Å, −226; half at 3.13 Å and all at 4.42 Å, −211; this order (half at 3.13 Å and 2/3 at 4.42 Å), −210; parallel, 0. With each relaxed and with the full k-points, this state lies 295 meV per V below parallel spins. The order that is lowest in the list was relaxed too, and ended clearly higher. The list leaves out further states, from −140 up.", "Band gap (LAK): 2.02 eV, indirect. The least direct gap is 2.31 eV. That is in the zone of the magnetic cell, which is twice as large as the crystal's primitive cell and folds its bands."]}, "run_times": {"this_calculation": ["The learned potential PET-OMat, first guess at the structure, which DFT may not use (2 atoms): 6 s on 4 vCPUs (AMD EPYC).", "VASP, LAK single point, 17 runs: from 17 s (2 atoms, 7×7×7 k-mesh, light settings) to 4.1 min (8 atoms, 256 k-points, spin-polarised) on 4 vCPUs, summing to 23 min.", "The learned potential PET-OMat, finite-difference Hessian to precondition DFT's relaxation, 9 runs: from 9 s (4 atoms) to 11 s (8 atoms) on 4 vCPUs, summing to 94 s.", "VASP, LAK relaxation, 7 runs (spin-polarised): from 1.8 min (2 atoms, 13×13×13 k-mesh, 3 steps) to 13 min (8 atoms, 128 k-points, 8 steps) on 4 vCPUs (AMD EPYC), summing to 36 min.", "VASP, LAK relaxation, 2 runs (8 atoms, spin-polarised): 3.4 min (60 k-points, 5 steps) and 11 min (256 k-points, 3 steps) on 16 vCPUs.", "VASP, LAK single point with band energies (8 atoms, 256 k-points, bands at 222 k-points, spin-polarised): 7.8 min on 16 vCPUs (AMD EPYC).", "Together these used 10 vCPU-hours."]}}